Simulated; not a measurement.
{"material": "amorphous SiO₂/largely crystalline HfO₂ with an oxide layer of 75% Ca and 25% W", "family": "dipole layers between amorphous silica and largely crystalline hafnia", "design": {"dopant": "W", "codopant": "Ca", "share": 75}, "added_cations_1e14_per_cm2": {"Ca": 5.44, "W": 1.81}, "method": "Learned potentials made this structure. NEP89 quenched the two films, and PET-MAD relaxed them, and then, with every mass set to 25 u, melted the middle of the stack at 5000 K, held it at 3200 K for 4.5 ps, cooled it to 1400 K in 9 ps and then to 100 K, and relaxed it. r²SCAN at 500 eV (PAW, Γ point, dipole correction) then relaxed it for up to 12 steps, towards 0.12 eV/Å. Atoms tagged 0 stayed where the potentials put them, and those tagged 2 moved as one body. The undoped stacks' and crystalline oxides' values were calculated beforehand in the DFT code, with the same PAW files. A threshold shift is the vacuum step of a blank, which is the same stack with a layer of HfO₂, less this stack's.", "check_against_measurements": "This method missed its check: for six elements, differences between mean shifts were 0.32 V off, where 0.25 was allowed and predicting no change gives 0.44. That supports a large change's direction, and not its size. The other quantities are unchecked. No measured shift was compared for Ca. No measured shift was compared for W.", "limits": "There is no silicon channel, gate metal or fixed charge, and the layer was put at the interface by hand. The potentials have no explicit long-range electrostatics. PET-MAD's energies favour large dipoles more than r²SCAN's do, so it probably exaggerates differences between layers. The slab's free faces can set its gap. The melt's height is fixed by an assumed volume for each oxide, which the added thickness mostly repeats.", "note": "This is one small glass. Its step scatters from glass to glass by 0.6 to 1.2 V, depending on the layer, so only the mean of many is a prediction. A state's shares are as the DFT code divides it among the atoms, and another division would give other shares.", "zero_of_the_shifts": "The blank only adds HfO₂ to HfO₂, which should shift nothing, yet its vacuum step lies 0.26 ± 0.05 V from that of the stack with no layer, for an unknown cause. So the zero of these shifts is unsure by about that much, and those from the blank were mostly more negative than the measured ones.", "threshold_shift_of_all_cells_V": {"mean": -0.67, "standard_error": 0.084, "cells": 128, "mean_from_the_stack_with_no_layer": -0.406}, "r2SCAN": {"vacuum_step_hafnia_less_silica_eV": 0.74, "slab_gap_eV": 2.031, "highest_filled_state_shares": {"Si": 0.04, "O": 0.93, "Hf": 0.0, "W": 0.0, "Ca": 0.03}, "lowest_empty_state_shares": {"Si": 0.03, "O": 0.37, "Hf": 0.02, "W": 0.58, "Ca": 0.0}, "threshold_shift_V": -1.137, "largest_force_left_eV_per_angstrom": 0.101, "dopants": {"Ca": {"effective_coordination_number": 4.97, "oxygen_bond_angstrom": 2.343, "share_of_its_oxygens_on_Si": 0.46, "share_of_its_oxygens_on_Hf": 0.64}, "W": {"effective_coordination_number": 4.67, "oxygen_bond_angstrom": 1.847, "share_of_its_oxygens_on_Si": 0.4, "share_of_its_oxygens_on_Hf": 0.4}}, "Si_O_Si_bridges": 40, "oxygens_on_one_Si": 16, "O_O_bonds": 0}, "structure_from_the_learned_potentials": {"cell_angstrom": [10.5, 10.5, 30.0], "elements": "Si O O Si Si Si Si O O Si Si O Si O O O O O O Si O O Si O O O O Si O Si O Si O O O O O O Si O O O Si O Si O Si Si O Si O Si Si O O Si O O O O O O O Si O Si O O O O O O O O O O Hf O O O O O O Hf Hf O Hf Hf Hf Hf O Hf O O Hf Hf Hf O O O O O O Hf Hf O O O O O O O Hf O O Hf O O O O O Hf O Hf O O O O O O O Hf O Hf O Hf Hf O O O Hf O Hf Hf O W O O O Ca O O O W O Ca O O Ca Ca O Ca Ca O", "tags": "11100111110010101000110110011010100010101011100001110010100110110111010111121121121111111211121121112122112111212211122121112212122112112111221111111111111111111111", "positions_angstrom": [[0.304, 9.877, 11.054], [2.648, 3.702, 12.87], [3.274, 9.063, 16.046], [3.596, 3.694, 6.575], [5.059, 10.08, 8.395], [8.741, 4.27, 11.782], [3.096, 3.468, 14.421], [9.885, 0.134, 12.17], [9.627, 0.954, 17.533], [2.423, 8.803, 14.692], [6.963, 6.134, 8.162], [6.933, 4.547, 8.453], [6.157, 7.97, 13.522], [4.485, 0.013, 5.185], [5.343, 9.216, 12.908], [4.47, 0.942, 7.699], [5.423, 0.07, 15.299], [0.477, 1.61, 7.842], [4.698, 9.013, 7.247], [1.615, 8.083, 7.034], [1.948, 3.706, 15.512], [10.271, 5.82, 9.297], [4.222, 6.594, 6.528], [10.245, 3.966, 11.252], [7.778, 3.411, 10.776], [10.227, 4.294, 7.184], [6.672, 10.283, 8.562], [3.845, 6.301, 14.043], [4.061, 4.816, 14.721], [5.058, 1.201, 6.182], [8.3, 3.837, 13.277], [3.952, 9.093, 5.783], [9.943, 10.383, 9.655], [4.401, 7.62, 5.247], [2.312, 8.982, 5.825], [0.42, 6.954, 6.962], [1.961, 7.079, 17.591], [8.428, 6.353, 7.46], [4.216, 3.056, 9.53], [5.656, 6.439, 7.27], [0.801, 8.864, 14.917], [4.059, 3.789, 8.123], [3.266, 0.506, 10.576], [3.158, 1.879, 9.739], [7.12, 3.221, 9.323], [4.502, 2.638, 5.731], [7.608, 0.792, 7.663], [0.862, 3.185, 7.659], [8.03, 2.126, 8.534], [7.511, 7.087, 11.127], [1.803, 10.466, 10.76], [0.651, 4.766, 10.161], [9.959, 5.845, 7.7], [2.048, 3.235, 6.559], [7.985, 8.568, 11.426], [10.395, 0.1, 8.096], [6.912, 6.89, 9.615], [1.39, 3.783, 9.086], [3.802, 5.15, 5.927], [4.294, 9.95, 9.809], [2.582, 7.194, 14.377], [8.996, 0.065, 7.234], [3.79, 2.848, 17.568], [3.093, 4.798, 11.736], [0.916, 9.347, 7.835], [9.907, 5.13, 18.711], [5.728, 2.46, 9.62], [5.198, 7.056, 14.503], [6.688, 1.162, 6.346], [1.837, 5.449, 10.993], [2.917, 7.122, 7.443], [8.536, 5.866, 11.512], [3.75, 5.536, 19.923], [4.54, 2.984, 20.421], [0.231, 5.343, 20.07], [6.806, 0.303, 24.815], [8.188, 2.17, 14.816], [6.851, 9.327, 18.149], [8.736, 6.08, 23.175], [4.281, 8.4, 19.027], [3.903, 2.051, 14.618], [10.0, 4.039, 22.434], [7.418, 5.681, 16.21], [8.262, 2.244, 18.327], [10.451, 4.136, 15.667], [9.618, 6.68, 18.254], [0.261, 0.185, 19.025], [5.122, 6.991, 20.231], [0.31, 2.408, 21.435], [5.334, 5.88, 23.685], [9.156, 7.445, 20.986], [5.67, 2.246, 21.861], [2.052, 0.721, 18.053], [3.647, 9.471, 23.643], [2.889, 9.311, 17.88], [10.357, 5.943, 21.955], [7.673, 7.658, 22.469], [6.871, 6.483, 19.007], [10.31, 6.076, 15.284], [6.379, 3.354, 17.828], [6.719, 4.881, 24.659], [9.764, 2.072, 19.773], [0.439, 7.58, 22.939], [5.566, 9.922, 23.625], [0.213, 7.541, 16.648], [4.088, 0.446, 20.726], [7.48, 2.746, 22.726], [6.192, 6.239, 21.866], [10.203, 2.456, 14.579], [1.512, 0.905, 20.626], [2.058, 2.543, 22.56], [6.872, 1.45, 19.677], [2.811, 0.614, 22.388], [6.132, 7.95, 23.795], [3.007, 9.948, 13.74], [8.292, 8.184, 19.05], [6.307, 2.987, 15.12], [6.452, 0.335, 22.008], [4.692, 4.166, 22.662], [4.606, 0.435, 18.12], [3.58, 6.611, 24.187], [3.102, 4.212, 21.419], [3.695, 7.731, 21.428], [3.234, 1.835, 19.256], [8.615, 9.337, 23.086], [9.959, 0.871, 22.53], [7.169, 1.167, 16.788], [8.971, 2.467, 24.764], [0.789, 9.323, 17.511], [1.907, 5.706, 22.153], [4.527, 1.357, 23.212], [5.837, 10.261, 19.704], [8.736, 3.291, 16.415], [8.248, 0.995, 23.646], [0.417, 4.459, 17.629], [10.295, 9.301, 21.788], [8.373, 4.122, 23.86], [1.018, 8.924, 20.116], [8.874, 8.549, 16.93], [6.687, 8.507, 20.636], [2.53, 7.738, 22.943], [1.525, 9.67, 22.691], [7.456, 9.71, 16.142], [5.254, 1.927, 16.538], [8.474, 4.368, 18.793], [4.822, 0.42, 13.554], [1.988, 3.329, 19.953], [9.127, 9.79, 19.929], [6.393, 1.109, 13.029], [0.357, 0.532, 15.704], [6.443, 6.823, 12.385], [8.674, 0.207, 14.901], [4.983, 5.587, 17.363], [6.643, 5.166, 17.687], [7.37, 8.407, 14.461], [6.542, 4.972, 14.233], [4.137, 4.151, 10.707], [3.878, 6.003, 12.463], [1.966, 6.994, 19.834], [7.943, 0.27, 11.142], [3.999, 0.951, 11.948], [9.613, 8.558, 13.23], [2.803, 4.823, 17.668], [0.384, 8.354, 11.44]]}, "structure_after_r2SCAN": {"cell_angstrom": [10.5, 10.5, 30.0], "elements": "Si O O Si Si Si Si O O Si Si O Si O O O O O O Si O O Si O O O O Si O Si O Si O O O O O O Si O O O Si O Si O Si Si O Si O Si Si O O Si O O O O O O O Si O Si O O O O O O O O O O Hf O O O O O O Hf Hf O Hf Hf Hf Hf O Hf O O Hf Hf Hf O O O O O O Hf Hf O O O O O O O Hf O O Hf O O O O O Hf O Hf O O O O O O O Hf O Hf O Hf Hf O O O Hf O Hf Hf O W O O O Ca O O O W O Ca O O Ca Ca O Ca Ca O", "tags": "11100111110010101000110110011010100010101011100001110010100110110111010111121121121111111211121121112122112111212211122121112212122112112111221111111111111111111111", "positions_angstrom": [[0.338, 9.95, 11.073], [2.722, 3.797, 12.847], [3.399, 9.161, 15.993], [3.596, 3.694, 6.575], [5.059, 10.08, 8.395], [8.777, 4.338, 11.75], [3.188, 3.576, 14.393], [9.908, 0.228, 12.157], [9.768, 1.087, 17.487], [2.542, 8.926, 14.642], [6.963, 6.134, 8.162], [6.933, 4.547, 8.453], [6.252, 8.087, 13.498], [4.485, 0.013, 5.185], [5.489, 9.357, 12.872], [4.47, 0.942, 7.699], [5.545, 0.194, 15.266], [0.477, 1.61, 7.842], [4.698, 9.013, 7.247], [1.615, 8.083, 7.034], [2.037, 3.773, 15.482], [10.303, 5.841, 9.283], [4.222, 6.594, 6.528], [10.289, 4.025, 11.257], [7.835, 3.434, 10.757], [10.227, 4.294, 7.184], [6.672, 10.283, 8.562], [3.93, 6.412, 13.987], [4.133, 4.936, 14.682], [5.058, 1.201, 6.182], [8.347, 3.948, 13.25], [3.952, 9.093, 5.783], [9.989, 10.416, 9.659], [4.401, 7.62, 5.247], [2.312, 8.982, 5.825], [0.42, 6.954, 6.962], [2.103, 7.225, 17.58], [8.428, 6.353, 7.46], [4.238, 3.074, 9.536], [5.656, 6.439, 7.27], [0.93, 9.015, 14.874], [4.059, 3.789, 8.123], [3.312, 0.549, 10.598], [3.173, 1.903, 9.732], [7.138, 3.23, 9.33], [4.502, 2.638, 5.731], [7.608, 0.792, 7.663], [0.862, 3.185, 7.659], [8.03, 2.126, 8.534], [7.557, 7.159, 11.09], [1.847, 10.532, 10.829], [0.691, 4.798, 10.153], [9.959, 5.845, 7.7], [2.048, 3.235, 6.559], [8.04, 8.64, 11.362], [10.395, 0.1, 8.096], [6.908, 6.921, 9.595], [1.39, 3.783, 9.086], [3.802, 5.15, 5.927], [4.285, 9.96, 9.801], [2.673, 7.322, 14.301], [8.996, 0.065, 7.234], [3.925, 2.993, 17.526], [3.155, 4.882, 11.705], [0.916, 9.347, 7.835], [10.056, 5.28, 18.68], [5.748, 2.471, 9.628], [5.271, 7.18, 14.461], [6.688, 1.162, 6.346], [1.89, 5.504, 10.946], [2.917, 7.122, 7.443], [8.561, 5.915, 11.428], [3.917, 5.682, 19.893], [4.687, 3.125, 20.386], [0.394, 5.488, 20.031], [6.967, 0.46, 24.773], [8.297, 2.278, 14.811], [7.008, 9.483, 18.119], [8.897, 6.237, 23.133], [4.438, 8.549, 18.989], [4.025, 2.175, 14.57], [10.161, 4.196, 22.392], [7.569, 5.83, 16.176], [8.422, 2.388, 18.296], [10.557, 4.286, 15.622], [9.765, 6.829, 18.228], [0.425, 0.336, 18.982], [5.282, 7.135, 20.193], [0.465, 2.573, 21.394], [5.495, 6.037, 23.642], [9.312, 7.595, 20.943], [5.825, 2.421, 21.836], [2.211, 0.868, 18.006], [3.808, 9.628, 23.601], [3.05, 9.453, 17.835], [10.513, 6.105, 21.916], [7.834, 7.815, 22.427], [7.027, 6.625, 18.965], [10.454, 6.229, 15.248], [6.527, 3.488, 17.806], [6.879, 5.038, 24.616], [9.933, 2.228, 19.724], [0.599, 7.738, 22.897], [5.727, 10.079, 23.582], [0.363, 7.69, 16.631], [4.245, 0.593, 20.686], [7.641, 2.903, 22.683], [6.352, 6.395, 21.817], [10.281, 2.604, 14.523], [1.669, 1.06, 20.587], [2.219, 2.7, 22.518], [7.038, 1.585, 19.617], [2.971, 0.772, 22.345], [6.293, 8.108, 23.753], [3.156, 10.07, 13.7], [8.446, 8.334, 19.026], [6.412, 3.125, 15.1], [6.613, 0.492, 21.965], [4.853, 4.324, 22.619], [4.769, 0.586, 18.084], [3.741, 6.768, 24.145], [3.253, 4.357, 21.392], [3.869, 7.879, 21.393], [3.389, 1.98, 19.222], [8.776, 9.494, 23.044], [10.12, 1.028, 22.488], [7.326, 1.311, 16.724], [9.132, 2.624, 24.722], [0.95, 9.485, 17.444], [2.068, 5.863, 22.11], [4.688, 1.514, 23.169], [5.997, 10.408, 19.684], [8.861, 3.443, 16.38], [8.409, 1.153, 23.603], [0.541, 4.613, 17.579], [10.455, 9.469, 21.767], [8.534, 4.28, 23.818], [1.181, 9.085, 20.058], [9.03, 8.693, 16.896], [6.847, 8.657, 20.596], [2.691, 7.896, 22.9], [1.686, 9.827, 22.649], [7.599, 9.833, 16.13], [5.398, 2.076, 16.534], [8.624, 4.515, 18.775], [4.942, 0.555, 13.542], [2.146, 3.481, 19.91], [9.293, 9.94, 19.885], [6.52, 1.248, 13.02], [0.502, 0.688, 15.668], [6.522, 6.922, 12.376], [8.812, 0.304, 14.864], [5.133, 5.71, 17.306], [6.793, 5.305, 17.651], [7.464, 8.507, 14.446], [6.638, 5.1, 14.243], [4.182, 4.205, 10.678], [3.946, 6.096, 12.408], [2.135, 7.154, 19.818], [7.956, 0.352, 11.184], [4.148, 1.044, 11.893], [9.668, 8.693, 13.288], [2.938, 4.963, 17.665], [0.418, 8.434, 11.488]]}, "run_times": ["melt and quench of 2 cells with the learned potential PET-MAD, 64 runs (164 atoms): 2,000 to 4,723 s each on 4 vCPUs (AMD EPYC, Intel Xeon).", "r²SCAN relaxation, 128 runs (164 atoms): 108 to 701 s each on 16 vCPUs (AMD EPYC, Intel Xeon).", "HSE06 single point, 4 runs (164 atoms): 412 to 460 s each on 16 vCPUs (AMD EPYC)."]}